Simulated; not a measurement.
{"series": "the step the O vacancy + H₂ → 2 H on its cations, at the O vacancy of amorphous Al₂O₃ in a stack of amorphous ZrO₂ on amorphous Al₂O₃, by its depth at interface 1, amorphous ZrO₂ under amorphous Al₂O₃", "what_changes": "its depth, and with it the local bonds and strain, which differ from site to site", "about": "These values are gathered from the members' own records, and the series may have further members that aren't given here. A pair of members is compared in the methods that have both. The methods disagree on it if two put it in opposite orders, each by more than any stated margin, and it's otherwise too close to tell if one is within that margin. Signs are counted likewise. A percentage is null where the mean size is within the margin. Agreement between methods doesn't show that they're right.", "quantities": [{"quantity": "the barrier from the start, in eV", "methods_and_checks": ["Plane-wave PAW DFT, with waves that fade out about a cutoff of 510 eV and end at 561, the one k-point (¼, ¼, ¼) and 0.01 eV of Gaussian smearing. A learned potential proposed each route, and r²SCAN and HSE06 each relaxed its ends and its elastic band, unless a member's note says otherwise. The other hybrids are single points on HSE06's path, and the other functionals on r²SCAN's. Each member has its own lowest route, so the partner atoms can differ, as well as what the series changes. A route has a start and an end. Each is this route's own local minimum, with the reactants or the products side by side, and their lowest form can lie well under it. A site alone was relaxed once from the clean stack's structure, with no search for lower forms. Against 10 measured activation energies of H₂'s reaction with dangling bonds and of the H's loss, with zero-point terms, HSE06 was 0.35 eV off on average (16% of their size). That missed our marks, but beat predicting no change between like cases. The others' mean misses were: HISS 0.36 eV (17%), r²SCAN 0.39 eV (18%). At the Si and Ge of a channel, its barriers counted from H₂ in the gas were on average 0.33 eV too low (21%), and its energies to free an H atom 0.48 eV too high (18%). Some of the measured barriers count from H₂ dissolved in the oxide, which could move that first error by 0.1 eV (6%) either way. Those are all in Si, SiGe, SiC or SiO₂, and no other material's, passivant's or step's energy was checked."], "members": [{"member": "at a depth of 0.1 Å (O247, which was bonded to two Al and one Zr)", "note": "In HSE06 and r²SCAN the start reacted as it relaxed, so it was relaxed again with Al131–H252, Al134–H251 and Zr2–H251 held apart, at about a learned potential's distance. It is no minimum, and energies that count from it depend on that distance. In HSE06 and r²SCAN the start's H₂ is stretched, so it is bound to the site and not free. In HSE06 and r²SCAN the program warned that the band's barrier is doubtful. In HSE06 and r²SCAN no point of the path is higher than its start, which stands for the top. The two paths differ in whether O96–Al146 and Zr22–O94 change, so some of the functionals' spread may come from that.", "HSE06": 0.0, "HISS": 0.0, "r²SCAN": 0.0, "r²SCAN+rVV10": 0.0, "RPBE": 0.0}, {"member": "at a depth of 0.9 Å (O201, which was bonded to two Al and one Zr)", "HSE06": 0.37, "HISS": 0.38, "r²SCAN": 0.32, "r²SCAN+rVV10": 0.33, "RPBE": 0.35}, {"member": "at a depth of 1.9 Å (O228, which was bonded to three Al)", "HSE06": 1.21, "HISS": 1.29, "r²SCAN": 1.11, "r²SCAN+rVV10": 1.11, "RPBE": 1.23}, {"member": "at a depth of 5.2 Å (O186, which was bonded to three Al)", "HSE06": 0.55, "HISS": 0.57, "r²SCAN": 0.51, "r²SCAN+rVV10": 0.52, "RPBE": 0.61}], "agreement": {"margin": 0.05, "all methods": {"on_each_member's_sign": {"agree": 3, "disagree": 0, "too_close_to_tell": 1}, "on_each_pair's_order": {"agree": 6, "disagree": 0}}, "HISS against HSE06": {"on_each_member's_sign": {"agree": 3, "disagree": 0, "too_close_to_tell": 1}, "on_each_pair's_order": {"agree": 6, "disagree": 0}, "mean_difference": 0.0275, "mean_absolute_difference_as_percent_of_the_mean_size": 5.2, "mean_absolute_difference_in_changes_between_members_as_percent_of_their_mean_size": 6.6}, "r²SCAN against HSE06": {"on_each_member's_sign": {"agree": 3, "disagree": 0, "too_close_to_tell": 1}, "on_each_pair's_order": {"agree": 6, "disagree": 0}, "mean_difference": -0.0475, "mean_absolute_difference_as_percent_of_the_mean_size": 8.9, "mean_absolute_difference_in_changes_between_members_as_percent_of_their_mean_size": 8.1}, "r²SCAN+rVV10 against HSE06": {"on_each_member's_sign": {"agree": 3, "disagree": 0, "too_close_to_tell": 1}, "on_each_pair's_order": {"agree": 6, "disagree": 0}, "mean_difference": -0.0425, "mean_absolute_difference_as_percent_of_the_mean_size": 8.0, "mean_absolute_difference_in_changes_between_members_as_percent_of_their_mean_size": 8.1}, "RPBE against HSE06": {"on_each_member's_sign": {"agree": 3, "disagree": 0, "too_close_to_tell": 1}, "on_each_pair's_order": {"agree": 6, "disagree": 0}, "mean_difference": 0.015, "mean_absolute_difference_as_percent_of_the_mean_size": 4.7, "mean_absolute_difference_in_changes_between_members_as_percent_of_their_mean_size": 6.8}}}, {"quantity": "the reverse barrier, in eV", "methods_and_checks": ["Plane-wave PAW DFT, with waves that fade out about a cutoff of 510 eV and end at 561, the one k-point (¼, ¼, ¼) and 0.01 eV of Gaussian smearing. A learned potential proposed each route, and r²SCAN and HSE06 each relaxed its ends and its elastic band, unless a member's note says otherwise. The other hybrids are single points on HSE06's path, and the other functionals on r²SCAN's. Each member has its own lowest route, so the partner atoms can differ, as well as what the series changes. A route has a start and an end. Each is this route's own local minimum, with the reactants or the products side by side, and their lowest form can lie well under it. A site alone was relaxed once from the clean stack's structure, with no search for lower forms. Against 10 measured activation energies of H₂'s reaction with dangling bonds and of the H's loss, with zero-point terms, HSE06 was 0.35 eV off on average (16% of their size). That missed our marks, but beat predicting no change between like cases. The others' mean misses were: HISS 0.36 eV (17%), r²SCAN 0.39 eV (18%). At the Si and Ge of a channel, its barriers counted from H₂ in the gas were on average 0.33 eV too low (21%), and its energies to free an H atom 0.48 eV too high (18%). Some of the measured barriers count from H₂ dissolved in the oxide, which could move that first error by 0.1 eV (6%) either way. Those are all in Si, SiGe, SiC or SiO₂, and no other material's, passivant's or step's energy was checked."], "members": [{"member": "at a depth of 0.1 Å (O247, which was bonded to two Al and one Zr)", "note": "In HSE06 and r²SCAN the start reacted as it relaxed, so it was relaxed again with Al131–H252, Al134–H251 and Zr2–H251 held apart, at about a learned potential's distance. It is no minimum, and energies that count from it depend on that distance. In HSE06 and r²SCAN the start's H₂ is stretched, so it is bound to the site and not free. In HSE06 and r²SCAN the program warned that the band's barrier is doubtful. In HSE06 and r²SCAN no point of the path is higher than its start, which stands for the top. The two paths differ in whether O96–Al146 and Zr22–O94 change, so some of the functionals' spread may come from that.", "HSE06": 1.33, "HISS": 1.57, "r²SCAN": 1.38, "r²SCAN+rVV10": 1.36, "RPBE": 1.09}, {"member": "at a depth of 0.9 Å (O201, which was bonded to two Al and one Zr)", "HSE06": 2.06, "HISS": 2.21, "r²SCAN": 2.06, "r²SCAN+rVV10": 2.03, "RPBE": 1.9}, {"member": "at a depth of 1.9 Å (O228, which was bonded to three Al)", "HSE06": 2.4, "HISS": 2.63, "r²SCAN": 2.4, "r²SCAN+rVV10": 2.37, "RPBE": 2.25}, {"member": "at a depth of 5.2 Å (O186, which was bonded to three Al)", "HSE06": 2.1, "HISS": 2.38, "r²SCAN": 2.07, "r²SCAN+rVV10": 2.04, "RPBE": 1.75}], "agreement": {"margin": 0.05, "all methods": {"on_each_member's_sign": {"agree": 4, "disagree": 0}, "on_each_pair's_order": {"agree": 5, "disagree": 1}}, "HISS against HSE06": {"on_each_member's_sign": {"agree": 4, "disagree": 0}, "on_each_pair's_order": {"agree": 5, "disagree": 0, "too_close_to_tell": 1}, "mean_difference": 0.225, "mean_absolute_difference_as_percent_of_the_mean_size": 11.4, "mean_absolute_difference_in_changes_between_members_as_percent_of_their_mean_size": 12.3}, "r²SCAN against HSE06": {"on_each_member's_sign": {"agree": 4, "disagree": 0}, "on_each_pair's_order": {"agree": 5, "disagree": 0, "too_close_to_tell": 1}, "mean_difference": 0.005, "mean_absolute_difference_as_percent_of_the_mean_size": 1.0, "mean_absolute_difference_in_changes_between_members_as_percent_of_their_mean_size": 7.4}, "r²SCAN+rVV10 against HSE06": {"on_each_member's_sign": {"agree": 4, "disagree": 0}, "on_each_pair's_order": {"agree": 5, "disagree": 0, "too_close_to_tell": 1}, "mean_difference": -0.0225, "mean_absolute_difference_as_percent_of_the_mean_size": 1.9, "mean_absolute_difference_in_changes_between_members_as_percent_of_their_mean_size": 8.3}, "RPBE against HSE06": {"on_each_member's_sign": {"agree": 4, "disagree": 0}, "on_each_pair's_order": {"agree": 5, "disagree": 0, "too_close_to_tell": 1}, "mean_difference": -0.225, "mean_absolute_difference_as_percent_of_the_mean_size": 11.4, "mean_absolute_difference_in_changes_between_members_as_percent_of_their_mean_size": 20.9}}}, {"quantity": "the reaction energy, in eV", "methods_and_checks": ["Plane-wave PAW DFT, with waves that fade out about a cutoff of 510 eV and end at 561, the one k-point (¼, ¼, ¼) and 0.01 eV of Gaussian smearing. A learned potential proposed each route, and r²SCAN and HSE06 each relaxed its ends and its elastic band, unless a member's note says otherwise. The other hybrids are single points on HSE06's path, and the other functionals on r²SCAN's. Each member has its own lowest route, so the partner atoms can differ, as well as what the series changes. A route has a start and an end. Each is this route's own local minimum, with the reactants or the products side by side, and their lowest form can lie well under it. A site alone was relaxed once from the clean stack's structure, with no search for lower forms. Against 10 measured activation energies of H₂'s reaction with dangling bonds and of the H's loss, with zero-point terms, HSE06 was 0.35 eV off on average (16% of their size). That missed our marks, but beat predicting no change between like cases. The others' mean misses were: HISS 0.36 eV (17%), r²SCAN 0.39 eV (18%). At the Si and Ge of a channel, its barriers counted from H₂ in the gas were on average 0.33 eV too low (21%), and its energies to free an H atom 0.48 eV too high (18%). Some of the measured barriers count from H₂ dissolved in the oxide, which could move that first error by 0.1 eV (6%) either way. Those are all in Si, SiGe, SiC or SiO₂, and no other material's, passivant's or step's energy was checked."], "members": [{"member": "at a depth of 0.1 Å (O247, which was bonded to two Al and one Zr)", "note": "In HSE06 and r²SCAN the start reacted as it relaxed, so it was relaxed again with Al131–H252, Al134–H251 and Zr2–H251 held apart, at about a learned potential's distance. It is no minimum, and energies that count from it depend on that distance. In HSE06 and r²SCAN the start's H₂ is stretched, so it is bound to the site and not free. In HSE06 and r²SCAN the program warned that the band's barrier is doubtful. In HSE06 and r²SCAN no point of the path is higher than its start, which stands for the top. The two paths differ in whether O96–Al146 and Zr22–O94 change, so some of the functionals' spread may come from that.", "HSE06": -1.33, "HISS": -1.57, "r²SCAN": -1.38, "r²SCAN+rVV10": -1.36, "RPBE": -1.09}, {"member": "at a depth of 0.9 Å (O201, which was bonded to two Al and one Zr)", "HSE06": -1.69, "HISS": -1.83, "r²SCAN": -1.74, "r²SCAN+rVV10": -1.7, "RPBE": -1.55}, {"member": "at a depth of 1.9 Å (O228, which was bonded to three Al)", "HSE06": -1.19, "HISS": -1.34, "r²SCAN": -1.29, "r²SCAN+rVV10": -1.26, "RPBE": -1.02}, {"member": "at a depth of 5.2 Å (O186, which was bonded to three Al)", "HSE06": -1.55, "HISS": -1.81, "r²SCAN": -1.56, "r²SCAN+rVV10": -1.52, "RPBE": -1.15}], "agreement": {"margin": 0.05, "all methods": {"on_each_member's_sign": {"agree": 4, "disagree": 0}, "on_each_pair's_order": {"agree": 5, "disagree": 0, "too_close_to_tell": 1}}, "HISS against HSE06": {"on_each_member's_sign": {"agree": 4, "disagree": 0}, "on_each_pair's_order": {"agree": 5, "disagree": 0, "too_close_to_tell": 1}, "mean_difference": -0.198, "mean_absolute_difference_as_percent_of_the_mean_size": 13.7, "mean_absolute_difference_in_changes_between_members_as_percent_of_their_mean_size": 26.2}, "r²SCAN against HSE06": {"on_each_member's_sign": {"agree": 4, "disagree": 0}, "on_each_pair's_order": {"agree": 6, "disagree": 0}, "mean_difference": -0.0525, "mean_absolute_difference_as_percent_of_the_mean_size": 3.6, "mean_absolute_difference_in_changes_between_members_as_percent_of_their_mean_size": 15.7}, "r²SCAN+rVV10 against HSE06": {"on_each_member's_sign": {"agree": 4, "disagree": 0}, "on_each_pair's_order": {"agree": 6, "disagree": 0}, "mean_difference": -0.02, "mean_absolute_difference_as_percent_of_the_mean_size": 2.4, "mean_absolute_difference_in_changes_between_members_as_percent_of_their_mean_size": 18.6}, "RPBE against HSE06": {"on_each_member's_sign": {"agree": 4, "disagree": 0}, "on_each_pair's_order": {"agree": 6, "disagree": 0}, "mean_difference": 0.237, "mean_absolute_difference_as_percent_of_the_mean_size": 16.5, "mean_absolute_difference_in_changes_between_members_as_percent_of_their_mean_size": 49.4}}}, {"quantity": "the top's height over the separated reactants, with the site neutral, any molecule in the gas and any carrier at the band edge of amorphous ZrO₂, in eV", "methods_and_checks": ["Plane-wave PAW DFT, with waves that fade out about a cutoff of 510 eV and end at 561, the one k-point (¼, ¼, ¼) and 0.01 eV of Gaussian smearing. A learned potential proposed each route, and r²SCAN and HSE06 each relaxed its ends and its elastic band, unless a member's note says otherwise. The other hybrids are single points on HSE06's path, and the other functionals on r²SCAN's. Each member has its own lowest route, so the partner atoms can differ, as well as what the series changes. A route has a start and an end. Each is this route's own local minimum, with the reactants or the products side by side, and their lowest form can lie well under it. A site alone was relaxed once from the clean stack's structure, with no search for lower forms. Against 10 measured activation energies of H₂'s reaction with dangling bonds and of the H's loss, with zero-point terms, HSE06 was 0.35 eV off on average (16% of their size). That missed our marks, but beat predicting no change between like cases. The others' mean misses were: HISS 0.36 eV (17%), r²SCAN 0.39 eV (18%). At the Si and Ge of a channel, its barriers counted from H₂ in the gas were on average 0.33 eV too low (21%), and its energies to free an H atom 0.48 eV too high (18%). Some of the measured barriers count from H₂ dissolved in the oxide, which could move that first error by 0.1 eV (6%) either way. Those are all in Si, SiGe, SiC or SiO₂, and no other material's, passivant's or step's energy was checked."], "members": [{"member": "at a depth of 0.1 Å (O247, which was bonded to two Al and one Zr)", "note": "In HSE06 and r²SCAN the start reacted as it relaxed, so it was relaxed again with Al131–H252, Al134–H251 and Zr2–H251 held apart, at about a learned potential's distance. It is no minimum, and energies that count from it depend on that distance. In HSE06 and r²SCAN the start's H₂ is stretched, so it is bound to the site and not free. In HSE06 and r²SCAN the program warned that the band's barrier is doubtful. In HSE06 and r²SCAN no point of the path is higher than its start, which stands for the top. The two paths differ in whether O96–Al146 and Zr22–O94 change, so some of the functionals' spread may come from that.", "HSE06": 0.77, "HISS": 0.74, "r²SCAN": 0.71, "r²SCAN+rVV10": 0.6, "RPBE": 1.18}, {"member": "at a depth of 5.2 Å (O186, which was bonded to three Al)", "HSE06": 1.31, "HISS": 1.28, "r²SCAN": 1.22, "r²SCAN+rVV10": 1.13, "RPBE": 1.72}], "agreement": {"margin": 0.05, "all methods": {"on_each_member's_sign": {"agree": 2, "disagree": 0}, "on_each_pair's_order": {"agree": 1, "disagree": 0}}, "HISS against HSE06": {"on_each_member's_sign": {"agree": 2, "disagree": 0}, "on_each_pair's_order": {"agree": 1, "disagree": 0}, "mean_difference": -0.03, "mean_absolute_difference_as_percent_of_the_mean_size": 2.9, "mean_absolute_difference_in_changes_between_members_as_percent_of_their_mean_size": 0.0}, "r²SCAN against HSE06": {"on_each_member's_sign": {"agree": 2, "disagree": 0}, "on_each_pair's_order": {"agree": 1, "disagree": 0}, "mean_difference": -0.075, "mean_absolute_difference_as_percent_of_the_mean_size": 7.2, "mean_absolute_difference_in_changes_between_members_as_percent_of_their_mean_size": 5.6}, "r²SCAN+rVV10 against HSE06": {"on_each_member's_sign": {"agree": 2, "disagree": 0}, "on_each_pair's_order": {"agree": 1, "disagree": 0}, "mean_difference": -0.175, "mean_absolute_difference_as_percent_of_the_mean_size": 16.8, "mean_absolute_difference_in_changes_between_members_as_percent_of_their_mean_size": 1.9}, "RPBE against HSE06": {"on_each_member's_sign": {"agree": 2, "disagree": 0}, "on_each_pair's_order": {"agree": 1, "disagree": 0}, "mean_difference": 0.41, "mean_absolute_difference_as_percent_of_the_mean_size": 39.4, "mean_absolute_difference_in_changes_between_members_as_percent_of_their_mean_size": 0.0}}}]}